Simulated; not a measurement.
{"formula": "BaSr2Ti2O7", "space_group": "I4/mmm", "property": "effective masses", "method": {"name": "r²SCAN without spin–orbit coupling or phonons, as the bare bands' conductivity masses, averaged over each edge's carriers at 300 K", "program": "The DFT code and BoltzTraP2 26.3.1", "known_error": "In our tests against HSE06 with spin–orbit coupling, r²SCAN's mean masses were 8% off for the electrons of 12 semiconductors and 13% off for the holes of nine, which were mostly too light."}, "notes": ["A carrier's mass is the harmonic mean over directions.", "The distance to the next band is the least at one k-point, among the states within 0.1 eV of the edge.", "Values are capped at 50 mₑ. A heavier mass is only rough, and the interpolation's noise can make it far too light.", "Coordinates of k are in the reciprocal axes of the conventional cell.", "The remaining notes are on the crystal's structure and ground state.", "The gap in r²SCAN is typically 20 to 30% too narrow, by our tests."], "values": {"electron_mass_mₑ": 0.7, "electron_masses_by_direction_mₑ": {"in the ab plane": 0.46, "along c": "over 50"}, "electron_density_of_states_mass_mₑ": 1.6, "effective_density_of_conduction_states_at_300_K_per_cm3": 5.2e+19, "conduction_bottom_at": "Γ", "distance_to_the_next_conduction_band_eV": 0.04, "hole_mass_mₑ": 2.2, "hole_masses_by_direction_mₑ": {"in the ab plane": 2.3, "along c": 2.0}, "hole_density_of_states_mass_mₑ": 3.2, "effective_density_of_valence_states_at_300_K_per_cm3": 1.5e+20, "valence_top_at": "zone-boundary point k = (0.5, 0.5, 0)", "distance_to_the_next_valence_band_eV": 0.0}, "structure": {"cell": {"a": 3.945, "c": 20.524}, "sites": [["Ba", "2a", 0, 0, 0], ["Sr", "4e", 0, 0, 0.1848], ["Ti", "4e", 0, 0, 0.3997], ["O", "2b", 0, 0, 0.5], ["O", "4e", 0, 0, 0.3057], ["O", "8g", 0, 0.5, 0.0999]], "relaxed_in": "r²SCAN", "starting_structure": "a calculated one, made by putting other elements into a structure from the Materials Project or the Crystallography Open Database and relaxing it with the learned potential PET-OMat"}, "ground_state": {"method": "r²SCAN", "program": "dft", "energy_above_hull_meV_per_atom": 3, "magnetic_order": "none"}, "notes_on_the_results": {"notes": ["Electrons, whose edge lies at Γ: 0.46 mₑ in the ab plane and 1000 along c, with a harmonic mean of 0.70. Their density-of-states mass, with all bands and valleys, is 1.62 mₑ. At the edge's own wavevector, the next band lies 0.05 eV higher. Among the states within 0.1 eV of the edge, that vertical distance falls to about 0.04 eV."]}, "run_times": {"this_property": ["r²SCAN single point with band energies, 2 runs (12 atoms, 64 k-points): 11 s (bands at 45 k-points) and 13 s (bands at 30 k-points) on 4 vCPUs (AMD EPYC).", "r²SCAN single point with band energies, 4 runs (12 atoms, 64 k-points): from 7 s (bands at 180 k-points) to 11 s (bands at 320 k-points) on 16 vCPUs (AMD EPYC), summing to 38 s.", "BoltzTraP2, band interpolation and Boltzmann transport (12 atoms, 6 bands, 441 irreducible k-points): 17 s on 4 vCPUs (Intel Xeon).", "Together these used 13 vCPU-minutes."]}}